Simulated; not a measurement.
{"formula": "C14H8N6O4Pb", "space_group": "P2_12_12", "property": "band gap", "method": {"name": "HSE06, without phonons or spin–orbit coupling, but for the values that name the coupling", "program": "dft", "known_error": "In our tests on 150 semiconductors to which it gave 1 to 4 eV, HSE06 missed the measured gap by 0.3 eV on average, and was up to about 1 eV too narrow in ionic ones."}, "notes": ["HSE06's band edges were sought on its k-mesh, at points where the ground state's bands lie at or near their edges, and where its own levels pointed to a narrower gap. So a place that symmetry doesn't fix is usually taken from those bands, and is only rough.", "The change that spin–orbit coupling makes to the gap is from HSE06 made self-consistent with it.", "In our tests on 16 gaps under 4 eV, HSE06 with the coupling was 0.2 eV narrower than measured on average, and it can be 1 eV narrower in an ionic crystal.", "Coordinates of k are in the reciprocal axes of the conventional cell."], "values": {"band_gap_eV": 2.98, "gap_type": "indirect, but nearly direct", "valence_top_at": "zone-boundary point k = (0, 0, 0.5)", "conduction_bottom_at": "near k = (0.39, 0, 0.5)", "least_direct_gap_eV": 3.0, "least_direct_gap_at": "near k = (0, 0.33, 0.5)", "band_gap_with_spin_orbit_eV": 2.89, "gap_type_with_spin_orbit": "direct, or nearly so", "least_direct_gap_with_spin_orbit_eV": 2.89}, "structure": {"cell": {"a": 11.729, "b": 15.03, "c": 3.647}, "sites": [["Pb", "2a", 0, 0, 0.1686], ["C", "4c", 0.078, 0.3842, 1.0055], ["C", "4c", 0.0795, 0.2225, 0.1431], ["C", "4c", 0.1343, 0.3047, 0.1438], ["C", "4c", 0.1943, 0.8953, 0.7457], ["C", "4c", 0.203, 0.7327, 0.5902], ["C", "4c", 0.2356, 0.1543, 0.3993], ["C", "4c", 0.2464, 0.3101, 0.2762], ["O", "4c", 0.0225, 0.6143, 0.8947], ["O", "4c", 0.0884, 0.9008, 0.643], ["N", "4c", 0.1289, 0.1488, 0.2662], ["N", "4c", 0.1443, 0.4579, 1.0032], ["N", "4c", 0.2448, 0.9657, 0.8848], ["H", "4c", -0.0058, 0.2164, 0.0307], ["H", "4c", 0.1056, 0.5171, 0.9298], ["H", "4c", 0.1166, 0.7327, 0.488], ["H", "4c", 0.2283, 0.5928, 0.4983]], "relaxed_in": "r²SCAN+rVV10", "starting_structure": "a measured one from the Crystallography Open Database"}, "ground_state": {"method": "r²SCAN+rVV10", "program": "dft", "energy_above_hull_meV_per_atom": 237, "band_gap_eV": 2.17, "band_gap_with_spin_orbit_eV": 2.1, "magnetic_order": "none"}, "notes_on_the_results": {"notes": ["At their nearest, the two edges' k-points lie 0.21 Å⁻¹ apart."]}, "run_times": {"this_property": ["HSE06 single point with band energies (66 atoms, 24 k-points, bands at 6 k-points): 68 s on 32 vCPUs (AMD EPYC).", "HSE06 single point with band energies (66 atoms, 6 k-points, bands at 3 k-points): 37 s on 16 vCPUs (AMD EPYC).", "HSE06+SOC single point with band energies (66 atoms, 6 k-points, bands at 3 k-points): 2.8 min on 32 vCPUs (AMD EPYC).", "Together these used 2.2 vCPU-hours."]}}